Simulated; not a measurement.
{"formula": "CuGaTe2", "space_group": "I-42d", "property": "surface energy and band edges", "of": {"face": "(0 0 1)", "termination": "half a plane of Te, with CuGa at 1.49 Å beneath it as cut"}, "method": {"name": "r²SCAN+rVV10 on a slab, with HSE06 for the band edges that are marked so", "program": "dft", "known_error": "In our tests on ten faces, ionisation energies were on average 0.4 eV off in HSE06 and 0.8 in r²SCAN, and up to 1.1 and 1.7 too low (MgO), and seven faces' affinities 0.3 and 0.4 eV off on average, and up to 0.9 and 1.2; the surface energy is untested."}, "notes": ["The band edges are the crystal's own, and leave out the face's states in the gap.", "The cut leaves half of one plane on each side, and a face that ends in a whole plane can have very different values.", "The cut breaks 5.6 Cu–Te (2.55 Å) and 5.6 Ga–Te (2.64 Å) bonds per nm², for the two new faces together.", "The slab is bare and stoichiometric. A learned potential (PET-OMat) chose its cut and starting positions, from which r²SCAN+rVV10 relaxed it, with its middle held. A reconstruction may have been missed.", "The remaining notes are on the crystal's structure and ground state.", "r²SCAN+rVV10 puts Cu's and Ag's filled d levels too high, so such a compound's gap is typically 0.6 to 1.1 eV too narrow, and can close.", "With spin–orbit coupling a gap in r²SCAN+rVV10 is usually too narrow, so it needn't be nearer the real one than the gap without."], "caution": "Some of these results are doubtful; see the notes after them.", "structure": {"cell": {"a": 6.002, "c": 11.954}, "sites": [["Cu", "4a", 0, 0, 0], ["Ga", "4b", 0, 0, 0.5], ["Te", "8d", 0.2382, 0.25, 0.125]], "relaxed_in": "r²SCAN+rVV10", "starting_structure": "a calculated one from the Materials Project", "slab": {"atoms": 64, "thickness_A": 23.9, "surface_cell": {"a": 6.0, "b": 12.0, "gamma": 90.0}}}, "values": {"surface_energy_J_per_m2": 0.71, "ionisation_energy_eV": 4.46, "electron_affinity_eV": 3.68, "ionisation_energy_hse06_eV": 4.7, "electron_affinity_hse06_eV": 3.31, "gap_at_face_eV": 0.61, "empty_surface_states_below_conduction_bottom_eV": 0.17, "tensile_surface_stress_averaged_over_directions_N_per_m": 0.8, "outer_atoms_move_out_from_slab_middle_A": {"Te": {"least": -0.12, "greatest": -0.01}}}, "ground_state": {"method": "r²SCAN+rVV10", "program": "dft", "energy_above_hull_meV_per_atom": 0, "magnetic_order": "none"}, "notes_on_the_results": {"notes": ["Relaxing forms new Cu–Ga bonds of 2.53 Å.", "It moves Ga atoms by up to 1.8 Å, so the values are of a face that has rearranged, and may no longer end as it was cut.", "The values leave out spin–orbit coupling, which takes the crystal's gap from 0.78 to 0.60 eV, and can move both band edges.", "The remaining notes are on the crystal's structure and ground state.", "Learned potentials relaxed some other structures of this formula and put them higher, and DFT didn't calculate them, so one may still be lower."]}, "run_times": {"this_property": ["The learned potential PET-OMat, first guess at the structure, which DFT may not use (8 atoms): 11 s on 4 vCPUs (AMD EPYC).", "The learned potential PET-OMat, screening and relaxations of candidate slabs, 3 runs (at most 128 atoms): from 46 s (1 face) to 3.3 min (13 faces) on 16 vCPUs, summing to 5.3 min.", "r²SCAN+rVV10 relaxation in a fixed cell, 6 runs (cell with vacuum): from 2.8 min (24 atoms, 16 k-points, 4 steps) to 20 min (40 atoms, 16 k-points, 5 steps) on 16 vCPUs, summing to 52 min.", "r²SCAN+rVV10 single point, 16 runs: from 29 s (16 atoms, 90 k-points) to 11 min (64 atoms, 12 k-points, cell with vacuum) on 16 vCPUs, summing to 45 min.", "r²SCAN+rVV10 single point, 4 runs: from 29 s (8 atoms, 128 k-points) to 1.7 min (24 atoms, 9 k-points, cell with vacuum) on 4 vCPUs (AMD EPYC), summing to 3.9 min.", "r²SCAN+rVV10 single point (64 atoms, 40 k-points, cell with vacuum): 27 min on 32 vCPUs (AMD EPYC).", "r²SCAN+rVV10 single point with band energies, 3 runs (cell with vacuum): from 4.7 min (32 atoms, 20 k-points, bands at 20 k-points) to 14 min (64 atoms, 15 k-points, bands at 14 k-points) on 16 vCPUs, summing to 31 min.", "r²SCAN+rVV10 single point with band energies, 2 runs (8 atoms, bands at 1 k-point): 27 s (75 k-points) and 30 s (5×5×5 k-mesh) on 4 vCPUs (AMD EPYC).", "HSE06 single point with band energies (8 atoms, 75 k-points, bands at 3 k-points): 41 s on 16 vCPUs (AMD EPYC).", "HSE06 single point, 2 runs (24 atoms, 9 k-points, cell with vacuum): 6.3 to 9.5 min each on 16 vCPUs.", "HSE06 single point (48 atoms, 6 k-points, cell with vacuum): 47 min on 32 vCPUs (Intel Xeon).", "Together these used 80 vCPU-hours.", "These runs were for 5 cuts of its faces together."]}}